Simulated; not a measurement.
{"formula": "LiTlCe2S4", "space_group": "Cmcm", "property": "band gap", "method": {"name": "HSE06, without phonons or spin–orbit coupling", "program": "dft", "known_error": "We have no test on such magnets, and in our tests on 44 magnetic insulators of 3d metals HSE06 missed the measured gap by 0.7 eV on average."}, "notes": ["Whether the gap is direct is judged in the zone of the magnetic cell, which is twice as large as the crystal's primitive cell and folds its bands.", "Spin–orbit coupling, which is left out, splits a partly filled f shell, and may change this gap markedly.", "The remaining notes are on the crystal's structure and ground state.", "r²SCAN leaves the 4f electron of trivalent Ce at the Fermi level, which can make an insulator a metal. A partly filled 4f shell has several states in r²SCAN, and a calculation can end in one that is up to 0.1 eV per atom above the lowest.", "r²SCAN+rVV10 can choose the wrong magnetic order, or give one to a crystal that really has none."], "caution": "The crystal's structure or ground state is in some doubt; see the notes after the results.", "values": {"band_gap_eV": 2.43, "gap_type": "indirect", "least_direct_gap_eV": 2.66, "band_gap_with_spin_orbit_eV": null}, "structure": {"cell": {"a": 4.176, "b": 13.813, "c": 14.265}, "sites": [["Li", "4c", 0, 0.1673, 0.25], ["Tl", "4c", 0, 0.898, 0.25], ["Ce", "8f", 0, 0.3664, 0.5602], ["S", "4a", 0, 0, 0], ["S", "4c", 0, 0.5744, 0.25], ["S", "8f", 0, 0.2615, 0.1102]], "relaxed_in": "r²SCAN+rVV10", "starting_structure": "a calculated one, made by putting other elements into a structure from the Materials Project or the Crystallography Open Database and relaxing it with the learned potential PET-OMat"}, "ground_state": {"method": "r²SCAN+rVV10", "program": "dft", "energy_above_hull_meV_per_atom": 26, "band_gap_eV": 0.43, "band_gap_with_spin_orbit_eV": 0.39, "magnetic_order": "antiferromagnetic", "kind_of_order_is_decided_in_this_method": false}, "notes_on_the_results": {"notes": ["HSE06 with spin–orbit coupling isn't set up here for magnets. The change that the coupling makes in r²SCAN+rVV10 would leave a gap of 2.39 eV, but what it does to this partly filled shell there needn't hold in HSE06.", "The remaining notes are on the crystal's structure and ground state.", "The magnetic order is undecided, since the lowest states are too close to rank with confidence.", "The magnetic order is in doubt, since the runs that ranked the orders may have filled the orbitals differently."]}, "run_times": {"this_property": ["HSE06 single point with band energies (32 atoms, 12 k-points, bands at 6 k-points, spin-polarised): 22 min on 32 vCPUs (Intel Xeon)."]}}